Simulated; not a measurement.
{"formula": "KIO3", "space_group": "R3", "property": "Bader charges", "method": {"name": "r²SCAN, with Bader's analysis of the density", "program": "our DFT code", "known_error": "In our tests on over 100 crystals, our DFT code's and VASP's mean charges of an element differed by 0.01 e in the median, and by about 0.3 e at most, in perchlorates, where our DFT code's match a calculation with all the electrons."}, "notes": ["A Bader charge is not an oxidation state: in a salt it's usually smaller, and in an alloy it also counts how the atoms share the space.", "Our own script averages the atoms' charges, and gives any maximum of the density on a bond between two like atoms of a non-metal or metalloid to those atoms.", "The values leave out spin–orbit coupling.", "The remaining notes are on the crystal's structure and ground state.", "The gap in r²SCAN is typically 20 to 30% too narrow, by our tests.", "With spin–orbit coupling a gap in r²SCAN is usually too narrow, so it needn't be nearer the real one than the gap without."], "values": {"mean_charges_e": {"K": 0.88, "I": 2.67, "O": -1.18}, "mean_basin_volumes_Å3": {"K": 20.2, "I": 16.0, "O": 17.6}}, "structure": {"cell": {"a": 12.571, "c": 7.798}, "sites": [["K", "3a", 0, 0, 0], ["K", "9b", 0.0098, 0.5204, 0.0014], ["I", "3a", 0, 0, 0.5081], ["I", "9b", 0.157, 0.334, 0.8366], ["O", "9b", 0.0364, 0.8944, 0.6172], ["O", "9b", 0.0484, 0.7749, 0.9861], ["O", "9b", 0.0839, 0.4157, 0.5743], ["O", "9b", 0.1844, 0.0585, 0.2701]], "relaxed_in": "r²SCAN", "starting_structure": "a calculated one from the Materials Project"}, "ground_state": {"method": "r²SCAN", "program": "our DFT code", "energy_above_hull_meV_per_atom": 0, "magnetic_order": "none"}, "run_times": {"this_property": ["Our DFT code, r²SCAN single point with Bader charges (20 atoms, 5×5×5 k-mesh): 14 s on 16 vCPUs (AMD EPYC)."]}}